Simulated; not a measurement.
{"formula": "Rb2Li2CeSe4", "space_group": "C2/m", "property": "band gap under pressure", "method": {"name": "r²SCAN+rVV10, from cells of slightly less and more volume with the shape and atoms relaxed, at 0 K", "program": "dft", "known_error": "In our tests of r²SCAN on nine mostly stiff crystals without moments, the gap's dE/d ln V was on average 1.0 eV from the measured one and its dE/dP 7 meV per GPa, though a soft crystal's error per GPa can be many times that."}, "notes": ["The remaining notes are on the crystal's structure and ground state.", "r²SCAN leaves the 4f electron of trivalent Ce at the Fermi level, which can make an insulator a metal. A partly filled 4f shell has several states in r²SCAN, and a calculation can end in one that is up to 0.1 eV per atom above the lowest."], "caution": "The crystal's structure or ground state is in some doubt; see the notes after the results.", "structure": {"cell": {"a": 15.489, "b": 4.296, "c": 7.879, "beta": 109.68}, "sites": [["Rb", "4i", 0.1378, 0, 0.5634], ["Li", "4i", 0.3185, 0, 0.0115], ["Ce", "2a", 0, 0, 0], ["Se", "4i", 0.1944, 0, 0.1661], ["Se", "4i", 0.4834, 0, 0.2312]], "relaxed_in": "r²SCAN+rVV10", "starting_structure": "a calculated one from the Alexandria database"}, "values": {"gap_slope_with_pressure_meV_per_GPa": 47.2, "gap_slope_with_log_volume_eV": -1.45, "least_direct_gap_slope_with_log_volume_eV": -1.46, "hydrostatic_bulk_modulus_GPa": 30.8}, "ground_state": {"method": "r²SCAN+rVV10", "program": "dft", "energy_above_hull_meV_per_atom": 0, "band_gap_eV": 1.08, "magnetic_order": "none"}, "notes_on_the_results": {"notes": ["With 2% less and more volume (steps of 0.02 in ln V), and the shape and atoms relaxed, the pressure changes by +0.65 and −0.59 GPa, which is a bulk modulus of 30.8 GPa. Each 1% of volume changes a by 0.30%, b by 0.29% and c by 0.42%, and the angles too.", "The r²SCAN+rVV10 gap changes by +29 meV when squeezed and by −29 meV when stretched, so dE/d ln V is −1.45 eV and dE/dP is 47.2 meV per GPa.", "The gap stays direct, so the least direct gap has nearly the same slope.", "The remaining notes are on the crystal's structure and ground state.", "At its size, the gap in r²SCAN+rVV10 is typically 20 to 40% too narrow, by our tests, and can be under half the real one.", "Its Ce comes out tetravalent, with no moment, which is doubtful in a compound without N, O, F or Cl: in our tests Ce was trivalent in all 30 such compounds that had a gap and a measured structure, though most of their formulas ask for that. So the real crystal, if it exists, may have moments on Ce, and then a narrower gap or none, whatever the method's usual error."]}, "run_times": {"this_property": ["r²SCAN+rVV10 relaxation in a fixed cell, 7 runs (9 atoms, 160 k-points): from 8 s (4 steps) to 14 s (2 steps) on 16 vCPUs, summing to 80 s.", "r²SCAN+rVV10 single point with band energies, 3 runs (9 atoms, bands at 44 k-points): from 21 s (48 k-points) to 33 s (36 k-points) on 4 vCPUs (Intel Xeon), summing to 84 s.", "Together these used 27 vCPU-minutes."]}}